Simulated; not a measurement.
{"formula": "Ta8Mo", "space_group": "I4/mmm", "property": "Bader charges", "method": {"name": "r²SCAN, with Bader's analysis of the density", "program": "our DFT code", "known_error": "In our tests on over 100 crystals, our DFT code's and VASP's mean charges of an element differed by 0.01 e in the median, and by about 0.3 e at most, in perchlorates, where our DFT code's match a calculation with all the electrons."}, "notes": ["Sites are numbered by element in the order of the structure's list, and are given only where an element's atoms differ by 0.05 e or more.", "A Bader charge is not an oxidation state: in a salt it's usually smaller, and in an alloy it also counts how the atoms share the space.", "Our own script averages the atoms' charges, and gives any maximum of the density on a bond between two like atoms of a non-metal or metalloid to those atoms.", "Electrons between the atoms, as in an electride, count as an atom's unless the density has a maximum there.", "The values leave out spin–orbit coupling."], "values": {"mean_charges_e": {"Ta": 0.08, "Mo": -0.63}, "charges_of_unlike_sites_e": {"Ta1": 0.16, "Ta2": 0.0}, "mean_basin_volumes_Å3": {"Ta": 17.7, "Mo": 18.4}}, "structure": {"cell": {"a": 9.882, "c": 3.268}, "sites": [["Ta", "8h", 0.3374, 0.3374, 0], ["Ta", "8i", 0.3348, 0, 0], ["Mo", "2a", 0, 0, 0]], "relaxed_in": "r²SCAN", "starting_structure": "a calculated one from the Alexandria database"}, "ground_state": {"method": "r²SCAN", "program": "our DFT code", "energy_above_hull_meV_per_atom": 17, "magnetic_order": "none"}, "run_times": {"this_property": ["Our DFT code, r²SCAN single point with Bader charges (9 atoms, 648 k-points): 41 s on 4 vCPUs (AMD EPYC)."]}}